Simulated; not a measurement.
{"formula": "V4FeNi5", "space_group": "P4/mmm", "property": "magnetic ground state among collinear orders", "method": {"name": "r²SCAN", "program": "dft", "known_error": "On metals of V to Ni other than oxides and halides in our tests, it told rightly whether a magnet has a net moment or is an antiferromagnet in 82 of 96, made strong magnets' net moments 14% too large on average, and gave moments to 13 of 22 that have no magnetic order. Its competing phases and elements may have used any of our builds. Put on one zero, their energies agreed within 0.13 meV per atom in nine of ten, but about one magnetic run in fifty ended in another state."}, "notes": ["The moments are spins alone, and a site's is that within a sphere whose radius is about 0.4 of its atom's shortest bond.", "A label such as Ni2 counts that element's sites, in the structure's order.", "r²SCAN puts the magnetic metals Cr, Fe and Co too low in energy beside many of their compounds, so one that has been made can seem unstable, most of all where that element is among its competing phases.", "Plain r²SCAN's moments in the antiferromagnetic metals that we tested were about right where the measured ones are large, but 1 to 2 μB too high where those are about 2 μB or less. Plain r²SCAN also gives moments, small or large, to many metals that have no magnetic order."], "caution": "Some of these results are doubtful; see the notes after them.", "values": {"magnetic_order": "antiferromagnetic", "kind_of_order_is_decided_in_this_method": false, "net_moment_μB_per_formula_unit": 0.0, "site_moments_μB": {"Fe": [2.93, -2.93], "Ni2": [0.52, -0.52]}, "list_of_orders": [{"order": "spins opposed in none of the Fe–Fe pairs at 2.50 Å, none at 3.54 Å and half at 18.40 Å", "energy_meV_per_magnetic_atom": -0.5}, {"order": "the ground state's order (spins opposed in none of the Fe–Fe pairs at 2.50 Å, none at 3.54 Å and all at 18.40 Å)", "energy_meV_per_magnetic_atom": -0.5}, {"order": "parallel spins", "energy_meV_per_magnetic_atom": 0}, {"order": "spins opposed in 1/4 of the Fe–Fe pairs at 2.50 Å, half at 3.54 Å and all at 18.40 Å", "energy_meV_per_magnetic_atom": 76}, {"order": "spins opposed in all of the Fe–Fe pairs at 2.50 Å, none at 3.54 Å and none at 18.40 Å", "energy_meV_per_magnetic_atom": 136}]}, "structure": {"cell": {"a": 2.5, "c": 18.395}, "sites": [["V", "2g", 0, 0, 0.1977], ["V", "2g", 0, 0, 0.3992], ["Fe", "1a", 0, 0, 0], ["Ni", "1d", 0.5, 0.5, 0.5], ["Ni", "2h", 0.5, 0.5, 0.0974], ["Ni", "2h", 0.5, 0.5, 0.2985]], "relaxed_in": "r²SCAN", "starting_structure": "a calculated one from the Alexandria database"}, "ground_state": {"method": "r²SCAN", "program": "dft", "energy_above_hull_meV_per_atom": 41}, "notes_on_the_results": {"notes": ["By their coarse meshes of k-points, the list's energies can be several meV off.", "The magnetic order is undecided, since the lowest states are too close to rank with confidence. One of them has a net moment of 3.7 μB per formula unit, and the values are for another. Spins are parallel out to 14.58 Å, and opposed in all of the Ni2–Ni2 pairs at 14.81 Å and in none of the Fe–Fe pairs at 15.00 Å. The spins form (001) layers 1.8 to 14.8 Å apart, three up and three down.", "This is the lowest state found from 11 collinear starts. The list's distances and energies, per magnetic atom, are from rougher runs with fewer k-points, on the structure relaxed from parallel spins. With the full k-points, and relaxed only where that promised a gain, this state lies 0.3 meV per magnetic atom below parallel spins. Relaxing this order promised next to no gain, so its structure is the one to which the parallel start relaxed. The order that is lowest in the list ends 0.2 meV per magnetic atom above this one. The list leaves out further states, from +98 up. The atoms that count as magnetic here are all of the Fe and 2/5 of the Ni."]}}